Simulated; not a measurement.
{"formula": "Cu2MgO4", "space_group": "R3m", "property": "dielectric response", "method": {"name": "PBEsol+U (U = 7 eV on Cu) perturbation theory, at 0 K", "program": "dft", "known_error": "In our tests of PBEsol on magnetic insulators, nearly all with a U, the electronic permittivity was typically 17% above the measured one (17 crystals, whose mean errors ran from 5 to 40%), and the static one typically 15% off, mostly too high, and at worst by about 43% (19, many measured at room temperature)."}, "notes": ["HSE06, or a U, can also open a gap in a crystal that is really a metal, and an insulator's response then doesn't apply to it.", "The remaining notes are on the crystal's structure and ground state.", "Without a U, r²SCAN can turn an insulating oxide or halide with moments into a metal.", "r²SCAN can give a metal moments that are too large, or that the real one lacks, and can choose the wrong order."], "caution": "Some of these results are doubtful; see the notes after them.", "values": {"static_permittivity": null, "electronic_permittivity": null, "ionic_permittivity": null, "refractive_index": null, "principal_refractive_indices": null, "birefringence": null, "reflectance_below_the_gap": null, "electronic_polarisability_Å3_per_formula_unit": null, "static_permittivity_tensor": null, "electronic_permittivity_tensor": null, "born_charges_e": null, "infrared_active_frequencies_cm-1": null, "permittivity_that_each_adds": null, "other_optical_frequencies_cm-1": null, "highest_polar_longitudinal_frequency_cm-1": null}, "structure": {"cell": {"a": 5.854, "c": 14.271}, "sites": [["Cu", "3a", 0, 0, 0], ["Cu", "9b", 0.165, 0.835, 0.4535], ["Mg", "3a", 0, 0, 0.2377], ["Mg", "3a", 0, 0, 0.6191], ["O", "3a", 0, 0, 0.3781], ["O", "3a", 0, 0, 0.864], ["O", "9b", 0.1559, 0.8441, 0.7108], ["O", "9b", 0.181, 0.819, 0.1957]], "relaxed_in": "r²SCAN", "starting_structure": "a calculated one from the Materials Project"}, "ground_state": {"method": "r²SCAN", "program": "dft", "energy_above_hull_meV_per_atom": 74, "magnetic_order": "antiferromagnetic"}, "notes_on_the_results": {"notes": ["No permittivity is given. In r²SCAN the gap is under 0.3 eV, so the crystal was relaxed again in PBEsol+U, with a U of 7 eV on Cu. These results are for that crystal, and the structure that is given is the one from which it began. The new cell is 2.3% larger, with the space group Cm. Any axes, sites and symmetries in these results are that group's. In PBEsol+U the crystal has no gap, so it screens a steady field completely.", "The crystal has no gap in r²SCAN, and a separate run found one of 0.89 eV in HSE06.", "The remaining notes are on the crystal's structure and ground state.", "Another structure of this formula, one from the Materials Project in space group I4_1/a, lies 62 meV per atom below the crystal.", "In its magnetic order, a distortion strains the crystal by up to 1.5% and shifts atoms by up to 0.05 Å, which is averaged out in the structure that is given."]}, "run_times": {"this_property": ["PBEsol+U single point, 6 runs (28 atoms, 36 k-points, spin-polarised): 30 to 64 s each on 4 vCPUs (Intel Xeon), summing to 4.7 min.", "PBEsol+U single point (28 atoms, 288 k-points, spin-polarised): 76 s on 16 vCPUs (Intel Xeon).", "PBEsol+U search for the lowest filling of the orbitals (28 atoms, 8 k-points, spin-polarised, light settings): 3.4 min on 4 vCPUs (Intel Xeon).", "PBEsol+U relaxation (28 atoms, 150 k-points, spin-polarised, 12 steps): 2.6 min on 16 vCPUs (Intel Xeon).", "PBEsol+U single point with band energies (28 atoms, 288 k-points, bands at 251 k-points, spin-polarised): 3.3 min on 16 vCPUs (Intel Xeon).", "Together these used 2.4 vCPU-hours."]}}